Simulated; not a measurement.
{"formula": "KAg3Cd(CN)6", "space_group": "P312", "property": "refractive index and optical absorption", "method": {"name": "r²SCAN by independent particles, moved to HSE06's gap, without excitons, local fields, phonons or spin–orbit coupling", "program": "dft", "known_error": "In our tests on 54 crystals with direct gaps over 1.2 eV, it missed the refractive index measured below the gap by 3% on average, while Abbe numbers were about a quarter too high, and absorption near the edge was often only half the measured."}, "notes": ["Local fields, which are strong in a molecule or a molecular ion, would lower the index most along its bonds, and can halve the birefringence.", "The onsets share the error of HSE06's gap. In our tests on 80 compounds of Cu or Ag, HSE06 missed the measured gap by 0.35 eV on average, and was usually too narrow.", "The remaining notes are on the crystal's structure and ground state.", "The gap in r²SCAN is typically 20 to 30% too narrow, by our tests."], "structure": {"cell": {"a": 6.793, "c": 8.455}, "sites": [["K", "1a", 0, 0, 0], ["Ag", "3k", 0.8264, 0.1736, 0.5], ["Cd", "1c", "1/3", "2/3", 0], ["C", "6l", 0.3383, 0.0227, 0.2892], ["N", "6l", 0.0649, 0.3928, 0.1692]], "relaxed_in": "r²SCAN", "starting_structure": "a calculated one from the Materials Cloud three-dimensional crystals database, as copied in the data set Massive Atomic Diversity"}, "values": {"refractive_index_at_long_wavelengths": 1.75, "electronic_permittivity": 3.08, "refractive_index_at_589_nm": 1.81, "refractive_index_at_589_nm_by_polarisation": {"across c": 1.77, "along c": 1.88}, "birefringence_at_long_wavelengths": 0.124, "birefringence_at_589_nm": 0.101, "abbe_number": 17, "onset_of_direct_absorption_at_1_per_μm_eV": 3.56, "onset_above_band_gap_eV": 0.0, "onset_of_direct_absorption_at_10_per_μm_eV": 3.77, "direct_absorption_at_589_nm_per_μm": 0, "efficiency_of_an_ideal_solar_cell_0.5_μm_thick_by_direct_absorption_percent": 1.0}, "ground_state": {"method": "r²SCAN", "program": "dft", "energy_above_hull_meV_per_atom": 311, "magnetic_order": "none"}, "notes_on_the_results": {"notes": ["Every transition is moved up by 0.84 eV, which makes the least direct gap 3.56 eV, as in HSE06. That is also its band gap.", "The transition across r²SCAN's least direct gap, at Γ, is allowed: its Kane energy 2|p|²/m is 3.41 eV, as a mean over polarisations (5.1 across c and 0.00 along c). That is summed over the 2 transitions within about 0.03 eV of the lowest.", "Some polarisation reaches 1 per μm at 3.56 eV, and at 4.37 eV all of them do, a spread of 0.81 eV. By axis, it is first reached at 3.56 eV across c and 4.37 eV along c.", "Up to 11 eV, the mean ε₂, smoothed by 0.1 eV, has 5 peaks, of which the lowest in energy and the most prominent are 2.5 at 4.5 eV, 2.8 at 7.0 eV, 3.2 at 8.8 eV and 3.6 at 10.0 eV."]}, "run_times": {"this_property": ["HSE06 single point with band energies (17 atoms, 48 k-points, bands at 2 k-points): 40 s on 16 vCPUs (AMD EPYC).", "r²SCAN single point with independent-particle optics (17 atoms, 4×4×4 k-mesh, 136 bands, k·p interpolation between the k-points): 2.1 min on 4 vCPUs (Intel Xeon).", "r²SCAN single point with independent-particle optics (17 atoms, 4×4×4 k-mesh, 1 k-point for the optics, 31 empty bands): 26 s on 4 vCPUs (Intel Xeon).", "Together these used 21 vCPU-minutes."]}}